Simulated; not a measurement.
{"formula": "BaB2S4", "space_group": "Cc", "property": "surface energy and band edges", "of": {"face": "(2 2 -1)", "terminations": ["S, with BS2 (out of BS3) at 0.15 Å and BaBS at 1.56 Å beneath it as cut", "S (out of BS3), with S at 0.51 Å beneath it as cut"]}, "method": {"name": "r²SCAN on a slab", "program": "dft"}, "notes": ["The cut isn't flat, but goes round some atoms.", "The slab's two sides differ, so its energy and stress are their means, and any pair of numbers is in the order of the terminations.", "The slab is bare and stoichiometric. A learned potential (PET-OMat) chose its cut.", "The remaining notes are on the crystal's structure and ground state.", "The gap in r²SCAN is typically 20 to 30% too narrow, by our tests."], "caution": "Some of these results are doubtful; see the notes after them.", "values": {"mean_surface_energy_J_per_m2": null, "ionisation_energy_eV": null, "electron_affinity_eV": null}, "structure": {"cell": {"a": 6.744, "b": 15.818, "c": 6.059, "beta": 110.32}, "sites": [["Ba", "4a", 0, 0.1539, 0], ["B", "4a", 0.0714, 0.481, 0.9009], ["B", "4a", 0.312, 0.1331, 0.5866], ["S", "4a", 0.1202, 0.2154, 0.5373], ["S", "4a", 0.2484, 0.4875, 0.7144], ["S", "4a", 0.3165, 0.0497, 0.7935], ["S", "4a", 0.4771, 0.1351, 0.4037]], "relaxed_in": "r²SCAN", "starting_structure": "a measured one from the Crystallography Open Database", "slab": {"atoms": 84, "thickness_A": 18.2, "surface_cell": {"a": 8.6, "b": 11.64, "gamma": 94.9}}}, "ground_state": {"method": "r²SCAN", "program": "dft", "energy_above_hull_meV_per_atom": 0, "magnetic_order": "none"}, "notes_on_the_results": {"notes": ["As cut, the slab has an electric field inside, from a polar cut or from charge that passes between its sides, and it wasn't relaxed. Another termination of this face needn't have one. Such a field tilts a slab's levels, and makes its energy depend on its thickness. So its figures are unreliable, and none is given as a value.", "The cut breaks 9.0 Ba–S (3.27 to 3.38 Å) and 2.0 B–S (1.91 to 1.94 Å) bonds per nm², besides 3.0 Ba–S (3.93 to 4.09 Å) contacts, for the two new faces together."], "on_the_method": {"known_error": "None applies, since it gives no value."}}, "run_times": {"this_property": ["The learned potential PET-OMat, first guess at the structure, which DFT may not use (14 atoms): 9 s on 4 vCPUs (AMD EPYC).", "The learned potential PET-OMat, screening and relaxations of candidate slabs, 4 runs (at most 128 atoms): from 96 s (1 face) to 4.3 min (14 faces) on 16 vCPUs, summing to 10 min.", "r²SCAN relaxation in a fixed cell, 2 runs (9 k-points, cell with vacuum, 5 steps): 20 s (28 atoms) and 44 s (42 atoms) on 16 vCPUs (AMD EPYC).", "r²SCAN single point, 6 runs: from 18 s (14 atoms, 42 k-points) to 53 s (28 atoms, 12 k-points, cell with vacuum) on 4 vCPUs (AMD EPYC), summing to 2.7 min.", "r²SCAN single point, 10 runs: from 24 s (42 atoms, 12 k-points, cell with vacuum) to 4.2 min (84 atoms, 36 k-points, cell with vacuum) on 16 vCPUs (AMD EPYC), summing to 17 min.", "r²SCAN single point with band energies (42 atoms, 12 k-points, bands at 20 k-points, cell with vacuum): 56 s on 16 vCPUs (AMD EPYC).", "r²SCAN single point with band energies, 2 runs (14 atoms, bands at 1 k-point): 12 s (20 k-points) and 14 s (24 k-points) on 4 vCPUs (AMD EPYC).", "HSE06 single point with band energies (14 atoms, 20 k-points, bands at 3 k-points): 25 s on 16 vCPUs (AMD EPYC).", "HSE06 single point (28 atoms, 4 k-points, cell with vacuum): 2.9 min on 16 vCPUs (AMD EPYC).", "Together these used 9.1 vCPU-hours.", "These runs were for 5 cuts of its faces together."]}}